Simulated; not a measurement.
{"formula": "NbNiRu", "space_group": "Amm2", "property": "electric field gradients and quadrupole couplings", "method": {"name": "r²SCAN", "program": "our DFT code", "known_error": "In our tests on 74 crystals, none a known magnet or with a U, 83 quadrupole couplings lay typically 10% from the measured ones, but small ones can be far off, and in four salts with nearly degenerate d orbitals Fe's Mössbauer splittings were mostly 1.6 to 3 times too large."}, "notes": ["The gradients are for atoms at rest. Vzz is the tensor's principal value of largest size. A coupling is the size of eQVzz/h, for the isotope's tabulated quadrupole moment Q (Stone, IAEA, INDC(NDS)-0833, 2021). A site's number counts its element's sites in the structure's order.", "The gradients are those of the magnetic state, whose order, uneven filling of the orbitals or slight distortion can give a site a gradient or an asymmetry that the structure's symmetry forbids. Where it makes a site's atoms differ, the largest is given. An NQR line leaves out the hyperfine field of that order, which would split it."], "caution": "Some of these results are doubtful; see the notes after them.", "values": {"sites": {"Nb1": {"Vzz_1e21_V_per_m2": 2.08, "asymmetry": 0.3, "Vzz_axis": "along b", "isotope": "93Nb", "quadrupole_coupling_size_MHz": 16.1, "highest_NQR_line_MHz": 2.67}, "Nb2": {"Vzz_1e21_V_per_m2": -0.81, "asymmetry": 0.49, "Vzz_axis": "along a", "isotope": "93Nb", "quadrupole_coupling_size_MHz": 6.24, "highest_NQR_line_MHz": 1.02}, "Ni1": {"Vzz_1e21_V_per_m2": 0.91, "asymmetry": 0.18, "isotope": "61Ni", "quadrupole_coupling_size_MHz": 3.57, "highest_NQR_line_MHz": 1.8}, "Ni2": {"Vzz_1e21_V_per_m2": null}, "Ru1": {"Vzz_1e21_V_per_m2": -3.86, "asymmetry": 0.09, "isotope": "101Ru", "quadrupole_coupling_size_MHz": 42.9, "highest_NQR_line_MHz": 12.9}, "Ru2": {"Vzz_1e21_V_per_m2": 3.13, "asymmetry": 0.44, "isotope": "101Ru", "quadrupole_coupling_size_MHz": 34.9, "highest_NQR_line_MHz": 10.1}}}, "structure": {"cell": {"a": 3.789, "b": 3.731, "c": 11.765}, "sites": [["Nb", "2a", 0, 0, 0], ["Nb", "2a", 0, 0, 0.3096], ["Ni", "2b", 0.5, 0, 0.1519], ["Ni", "2b", 0.5, 0, 0.4889], ["Ru", "2a", 0, 0, 0.6493], ["Ru", "2b", 0.5, 0, 0.8185]], "relaxed_in": "r²SCAN", "starting_structure": "a calculated one from the Alexandria database"}, "ground_state": {"method": "r²SCAN", "program": "our DFT code", "energy_above_hull_meV_per_atom": 51, "magnetic_order": "ferromagnetic", "kind_of_order_is_decided_in_this_method": false}, "notes_on_the_results": {"notes": ["In 10²¹ V/m², Vzz comes out as −0.1 (asymmetry 0.16) at Ni2. That isn't given as a value, since it changes much with the k-points.", "By Löwdin's projections, Nb1's d orbitals hold 4.31 electrons, and dxy + dx²−y² − (dxz + dyz)/2 − dz² is −0.01, with z along the axis of Vzz; Nb2's d orbitals hold 4.26 electrons, and dxy + dx²−y² − (dxz + dyz)/2 − dz² is +0.05, with z along the axis of Vzz. These counts move charge from anions to cations, so they compare only between sites with like neighbours, and to about 0.03 electron. A positive imbalance makes Vzz more positive, but uneven p orbitals, which aren't counted, often outweigh it.", "The gradient at Ni1 is less sure than the known error says. In our repeats of gradients over 0.3 × 10²¹ V/m² that passed our other checks, our DFT code's and VASP's sizes differed by over a quarter at 17 of 48 sites of Ni and 12 of 44 of Ir, against 4% of all others.", "At Ni1, Ru1 and Ru2, a coarser mesh of k-points may change the gradient by up to a quarter, or by 0.04 × 10²¹ V/m² where it is small.", "The remaining notes are on the crystal's structure and ground state.", "The magnetic order is undecided, since the lowest states are too close to rank with confidence. DFT often gives a metal weak moments that the real one lacks, so this one's may not be real."]}, "run_times": {"this_property": ["Our DFT code, r²SCAN single point with electric field gradients, 2 runs (6 atoms, spin-polarised): 2.0 min (2,304 k-points) and 3.2 min (4,800 k-points) on 16 vCPUs (AMD EPYC).", "Our DFT code, r²SCAN single point (6 atoms, 1,080 k-points, spin-polarised): 4.3 min on 4 vCPUs (AMD EPYC).", "Together these used 1.7 vCPU-hours."]}}